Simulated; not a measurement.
{"formula": "Ca3Ge2As4", "space_group": "P2_1/c", "property": "point defect", "of": {"defect": "Si on As's site", "site": ["As", "4e", 0.4857, 0.1954, 0.7684]}, "method": {"name": "r²SCAN supercell at one k-point, searched from several starting structures in PBEsol, corrected for its size, and set against HSE06's band edges", "program": "VASP 6.6.1, with our DFT code for the band edges and the permittivity, and pydefect 0.10.1 for the correction", "known_error": "Twenty-four acceptors' levels were 0.26 eV from measured ones on average, and mostly too deep; formation energies were 0.5 eV off for Schottky and Frenkel pairs, nearly all in halides, and a like calculation of neutral oxygen vacancies was 0.8 eV off."}, "caution": "Some of these results are doubtful; see the notes after them.", "values": {"host_band_gap_eV": 1.22, "stable_charges": [0, -1], "transition_levels": [{"charges": "0/-1", "above_valence_band_eV": 0.27, "below_conduction_band_eV": 0.95}], "formation_energy_with_fermi_level_at_valence_band_top_eV": {"+1": 2.2, "0": 1.67, "-1": 1.94}, "formation_energy_with_fermi_level_in_mid_gap_eV": 1.33, "growth_for_these_energies": {"favours_the_defect": "most", "chemical_potentials_from_elements_at_0_K_eV": {"Si": -0.25, "As": -0.45}, "in_equilibrium_with": ["elemental Ge", "solid Ca₄SiAs₄ (structure by analogy)", "solid Ca₃Si₂As₄ from the Materials Project"]}, "unpaired_electrons": {"0": 1, "-1": 0}, "capture_of_a_carrier": {"charge_before": 0, "captures": "electron", "zero_phonon_line_eV": 0.95, "relaxation_energy_eV": 0.23, "mean_phonon_energy_meV": 24, "huang_rhys_factor": 9.8, "classical_barrier_to_nonradiative_capture_eV": 0.55, "emission_peak_if_radiative_eV": 0.72, "emission_width_at_300_K_eV": 0.27}}, "structure": {"cell": {"a": 7.311, "b": 17.932, "c": 7.271, "beta": 111.66}, "sites": [["Ca", "4e", 0.2176, 0.1833, 0.0127], ["Ca", "4e", 0.2556, 0.0583, 0.5115], ["Ca", "4e", 0.2627, 0.5616, 0.5022], ["Ge", "4e", 0.2096, 0.6271, 0.0311], ["Ge", "4e", 0.3185, 0.7409, 0.9205], ["As", "4e", 0.0027, 0.5595, 0.7453], ["As", "4e", 0.03, 0.6862, 0.2238], ["As", "4e", 0.4857, 0.1954, 0.7684], ["As", "4e", 0.4946, 0.0659, 0.2526]], "relaxed_in": "r²SCAN", "starting_structure": "a measured one from the Crystallography Open Database"}, "ground_state": {"method": "r²SCAN", "program": "our DFT code", "energy_above_hull_meV_per_atom": 0, "magnetic_order": "none"}, "notes_on_the_results": {"notes": ["Charges from +1 to −1 were calculated, in a supercell of 108 atoms whose images lie 12.1 Å apart. There, at one mean-value k-point, away from Γ, VASP relaxed ten defect structures with PBEsol, and then, with r²SCAN, the best at each charge that the defect held. A relaxation stops, often at its first step in the second functional, once it is predicted to gain under 4 meV more in the first or 8 meV in the second, and that gain is counted. One that runs out of steps may have up to 50 meV left. The size correction (after Kumagai and Oba) uses a static permittivity of 16.3 to 17.7 by axis. Of three sites it is on the one that is lowest at a charge of −1, by 0.04 and 0.69 eV in PBEsol. Its other charges were started only there, and on another site its levels may differ. Of the four sites that As has, only three were calculated.", "Aligned by the mean electrostatic potential, HSE06's valence-band top lies 0.16 eV below r²SCAN's, and its conduction-band bottom 0.14 eV above r²SCAN's, whose gap is 0.92 eV with the supercell's settings. Unless it is said below, a deep level stays put while those edges move, so its depth changes by that edge's shift.", "At a charge of −1, it has 2 Ge at 2.39 Å, where As had 2 Ge at 2.46 Å. At a charge of 0, with one unpaired electron and 47% of the atoms' spin on one Si, it has 2 Ge at 2.42 Å, where As had 2 Ge at 2.46 Å.", "At a charge of 0 the defect can capture an electron from the conduction-band bottom, which frees 0.95 eV. The atoms then move, by 2.0 amu^½ Å in mass-weighted distance, and give 0.23 eV to phonons, so the emission peaks at 0.72 eV. Of that relaxation, 0.05 eV is the correction for the cell's size, mostly for the ions' polarisation beyond it. The motion and its forces are only those within the cell. By the forces that set off that motion, the phonons' mean energy is 24 meV, and so the Huang–Rhys factor is 9.8. That makes the band 0.17 eV wide at half its height in the cold, and 0.27 eV at 300 K. The two states' parabolas cross 0.55 eV up, which is the classical barrier to capture without light. Any error in HSE06's gap passes into these energies. Stiff modes rule the phonons' mean energy, so the Huang–Rhys factor is a lower bound. In our tests in GaN, this method's emission peaks were 0.15 to 0.9 eV too low.", "At a charge of +1, where it isn't stable, the last carriers may be the band's own, which only so small a cell holds near the defect. Only the nearest neighbours are listed, so longer bonds may be left out.", "The remaining notes are on the crystal's structure and ground state.", "At its size, the gap in r²SCAN is typically 20 to 40% too narrow, by our tests, and can be under half the real one."]}, "run_times": {"this_property": ["Our DFT code, r²SCAN single point (36 atoms, 12 k-points): 30 s on 4 vCPUs (AMD EPYC).", "Our DFT code, HSE06 single point with band energies (36 atoms, 10 k-points, bands at 2 k-points): 5.3 min on 32 vCPUs (Intel Xeon).", "Our DFT code, r²SCAN single point with band energies (36 atoms, 24 k-points, bands at 4 k-points): 18 s on 16 vCPUs (AMD EPYC).", "Our DFT code, r²SCAN DFPT Γ-point phonons, permittivity and Born charges with their ground state (36 atoms, 24 k-points, 50-point k-mesh for the density and further k-points of its own for the field's response): 17 min on 16 vCPUs (Intel Xeon).", "pydefect, finite-size charge corrections, 40 runs: 2 to 6 s each on 4 vCPUs, summing to 2.6 min.", "Its runs, timed or not, include those on the perfect crystal, and any on an element, but not those behind its hull of competing phases."]}}